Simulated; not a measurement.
{"material": "amorphous Si₅₁Al₃₇B₁₂ oxynitride with 20% N", "family": "silicate glasses and oxynitrides", "design": {"base": "Si", "second": "B", "second_percent": 12, "third": "Al", "third_percent": 37, "fourth": null, "fourth_percent": 0, "nitrogen": 20}, "nominal_atomic_percent": {"Al": 14.26, "B": 4.62, "N": 12.29, "O": 49.18, "Si": 19.65}, "method": "One cell of this glass, which learned potentials quenched from the melt and DFT then relaxed. One cell's values scatter about the glass's. Springs kept the hot anions from pairing. So fast a quench leaves more disorder than a real glass has, and the composition may really crystallise or unmix. VASP then calculated the cells in r²SCAN+rVV10 at one k-point, without spin. A cell counts as relaxed if no force is over 0.15 eV/Å. A learned potential proposes how the ions follow a strain or a field, and directions in which it slides are pinned. That can leave one cell's modulus a fifth too high. The moduli are Voigt's averages, an upper bound. Neighbours are counted within 1.32 times the cation's usual distance to its three nearest anions, and their means are over the cations. The mean bond length averages each kind of bond's median. The formation energy is from the elements' crystals and molecules, whose runs had their own cutoff and k-meshes, with no correction. The electrons' responses are plain r²SCAN's. The spectrum is of independent electrons on a finer mesh, with the empty bands raised by HSE06's shift. Tauc's line is fitted where α is 30,000 to 200,000 per cm, and no gap is given where it ends well below the cells' lowest transitions. The index is at 633 nm, from ε∞ in a finite field, with that spectrum's dispersion.", "check_against_measurements": {"summary": "Against measurements on dense films and bulk glasses of oxides and oxynitrides, this method's mean error, and its root-mean-square error in a change, were: density 1% low and 5% (45 cases); Young's modulus 18% low and 21% (29 cases); index 1% high and 3% (34 cases); dielectric constant κ 3% low and 37% (76 cases); Tauc gap 13% low and 23% (31 cases, and 1 with no value). Over amorphous materials of all sorts, they were 1% high and 2% for 50 bond lengths, and 1% high and 13% for 53 coordination numbers. No formation energy or thermal conductivity was compared.", "properties": {"density": {"bar": "met", "least_change_taken_as_resolved": "12%"}, "Young's modulus": {"bar": "missed, with an error in a change of 21% (23% among films), against a bar of 11% and 64% for predicting no change", "least_change_taken_as_resolved": "26%"}, "refractive index": {"bar": "missed, with an error in a change of 4.1% among films, against a bar of 3.5% and 19% for predicting no change", "least_change_taken_as_resolved": "7%"}, "dielectric constant κ": {"bar": "missed, with an error in a change of 37% (45% among films), against a bar of 15% and 90% for predicting no change", "least_change_taken_as_resolved": "57%"}, "Tauc gap": {"bar": "missed, with an error in a change of 23%, against a bar of 9% and 39% for predicting no change", "least_change_taken_as_resolved": "26%"}, "mean bond length": {"bar": "missed, with an error in a change of 2.7% among films, against a bar of 2% and 22% for predicting no change", "least_change_taken_as_resolved": "4%"}, "mean coordination number": {"bar": "missed, with an error in a change of 13% (15% among films), against a bar of 10% and 69% for predicting no change", "least_change_taken_as_resolved": "17%"}}}, "atoms_in_the_cell": {"Al": 15, "B": 5, "N": 12, "O": 50, "Si": 19}, "density_g_per_cm3": 2.76, "youngs_modulus_gpa": 126.32, "mean_coordination": 3.974, "mean_bond_length_angstrom": 1.695, "formation_energy_ev_per_atom": -2.57, "bulk_modulus_gpa": 90.903, "shear_modulus_gpa": 49.795, "failures": [], "structure_from_the_learned_potential": {"cubic_cell_side_angstrom": 10.585, "positions_angstrom": {"Al": [[6.757, 6.364, 2.117], [5.461, 0.151, 2.805], [6.533, 3.497, 6.532], [4.421, 5.345, 7.168], [4.655, 2.68, 3.819], [9.957, 4.137, 6.321], [8.065, 8.101, 10.047], [0.52, 8.809, 8.511], [0.399, 9.305, 5.033], [1.651, 3.265, 2.498], [9.87, 0.517, 7.263], [0.202, 6.262, 3.856], [9.847, 2.42, 0.633], [3.545, 10.092, 4.787], [3.718, 9.97, 7.659]], "B": [[2.434, 5.948, 2.532], [9.174, 7.681, 1.947], [1.565, 1.047, 4.371], [1.603, 0.642, 8.693], [8.277, 7.815, 7.841]], "N": [[1.696, 5.1, 3.497], [0.679, 9.117, 0.086], [4.203, 6.986, 7.932], [7.354, 0.591, 2.814], [9.443, 7.633, 8.79], [0.554, 3.592, 1.07], [1.982, 1.959, 8.2], [2.487, 10.09, 8.975], [6.153, 2.018, 7.604], [4.231, 2.187, 9.874], [7.058, 7.652, 8.595], [1.252, 3.98, 6.068]], "O": [[8.095, 2.99, 1.099], [8.621, 5.161, 10.052], [9.657, 10.361, 4.43], [5.948, 5.075, 6.537], [3.132, 7.029, 2.976], [10.051, 0.855, 1.409], [6.503, 5.117, 1.006], [7.589, 8.784, 4.065], [3.324, 2.748, 2.001], [0.467, 5.889, 10.01], [4.288, 0.949, 3.892], [0.285, 0.28, 8.745], [5.922, 2.849, 2.619], [8.055, 7.443, 1.152], [5.874, 8.102, 6.167], [8.342, 0.127, 7.958], [8.145, 3.89, 5.873], [0.621, 7.667, 4.688], [2.389, 4.19, 9.742], [3.655, 3.813, 4.655], [9.169, 1.913, 9.685], [6.707, 0.955, 9.984], [0.169, 9.657, 6.738], [4.309, 0.385, 6.304], [6.578, 3.568, 9.536], [1.486, 7.51, 7.789], [4.881, 0.575, 1.27], [1.794, 10.236, 4.176], [9.375, 9.112, 2.174], [1.898, 1.308, 5.685], [9.906, 6.726, 2.422], [5.501, 7.504, 1.883], [9.787, 5.091, 7.724], [3.318, 8.772, 0.93], [8.432, 3.107, 3.53], [5.895, 2.373, 5.213], [3.113, 8.867, 6.228], [5.196, 9.46, 8.338], [7.356, 5.622, 3.602], [2.36, 0.681, 0.726], [1.158, 1.962, 3.524], [8.617, 9.853, 10.417], [6.833, 10.499, 5.762], [2.318, 5.694, 1.215], [8.394, 8.248, 6.541], [10.231, 2.183, 6.726], [3.004, 6.02, 5.95], [9.74, 5.122, 4.697], [4.468, 9.234, 3.399], [3.829, 3.815, 7.678]], "Si": [[7.168, 8.892, 5.657], [5.804, 1.083, 6.265], [10.043, 9.978, 0.798], [5.844, 2.135, 9.254], [9.747, 5.894, 9.076], [3.728, 1.599, 0.861], [8.464, 10.043, 3.423], [2.392, 4.704, 5.069], [7.418, 2.317, 2.54], [5.571, 7.979, 7.823], [2.278, 9.737, 0.11], [3.124, 3.058, 8.888], [8.192, 0.666, 9.453], [4.079, 8.12, 2.217], [2.834, 7.381, 6.97], [1.31, 2.437, 6.691], [1.354, 4.804, 0.213], [8.26, 4.515, 4.321], [7.442, 4.252, 0.098]]}}, "structure_relaxed_by_dft": {"cubic_cell_side_angstrom": 10.566, "positions_angstrom": {"Al": [[6.746, 6.357, 2.123], [5.455, 0.146, 2.81], [6.515, 3.494, 6.526], [4.412, 5.346, 7.139], [4.633, 2.681, 3.795], [9.935, 4.119, 6.313], [8.039, 8.088, 10.024], [0.521, 8.803, 8.501], [0.401, 9.274, 5.029], [1.638, 3.259, 2.494], [9.842, 0.499, 7.244], [0.201, 6.242, 3.852], [9.826, 2.427, 0.623], [3.534, 10.078, 4.788], [3.721, 9.958, 7.653]], "B": [[2.439, 5.933, 2.532], [9.161, 7.667, 1.946], [1.546, 1.04, 4.349], [1.598, 0.634, 8.684], [8.267, 7.797, 7.82]], "N": [[1.693, 5.082, 3.489], [0.674, 9.099, 0.096], [4.19, 6.976, 7.921], [7.338, 0.588, 2.796], [9.433, 7.632, 8.77], [0.546, 3.603, 1.07], [1.988, 1.945, 8.184], [2.484, 10.063, 8.965], [6.142, 2.01, 7.59], [4.226, 2.193, 9.865], [7.049, 7.621, 8.573], [1.245, 3.969, 6.058]], "O": [[8.081, 2.993, 1.089], [8.616, 5.157, 10.032], [9.636, 10.332, 4.435], [5.95, 5.082, 6.526], [3.142, 7.007, 2.988], [10.019, 0.865, 1.407], [6.489, 5.118, 1.006], [7.57, 8.751, 4.036], [3.318, 2.745, 2.019], [0.473, 5.903, 9.995], [4.275, 0.949, 3.889], [0.279, 0.27, 8.723], [5.91, 2.849, 2.609], [8.041, 7.435, 1.15], [5.852, 8.077, 6.148], [8.315, 0.111, 7.938], [8.132, 3.86, 5.866], [0.635, 7.635, 4.693], [2.366, 4.18, 9.708], [3.664, 3.821, 4.653], [9.159, 1.915, 9.653], [6.696, 0.959, 9.98], [0.179, 9.629, 6.726], [4.294, 0.393, 6.296], [6.571, 3.569, 9.511], [1.476, 7.493, 7.788], [4.871, 0.569, 1.277], [1.784, 10.205, 4.163], [9.36, 9.101, 2.176], [1.893, 1.307, 5.662], [9.9, 6.713, 2.416], [5.503, 7.505, 1.872], [9.766, 5.087, 7.708], [3.306, 8.758, 0.95], [8.43, 3.095, 3.513], [5.879, 2.38, 5.199], [3.103, 8.858, 6.225], [5.206, 9.453, 8.315], [7.335, 5.605, 3.608], [2.35, 0.687, 0.723], [1.135, 1.953, 3.501], [8.605, 9.833, 10.391], [6.809, 10.474, 5.723], [2.333, 5.682, 1.212], [8.377, 8.234, 6.514], [10.208, 2.167, 6.718], [3.0, 6.007, 5.943], [9.725, 5.104, 4.693], [4.465, 9.213, 3.413], [3.827, 3.816, 7.656]], "Si": [[7.146, 8.864, 5.629], [5.792, 1.084, 6.247], [10.024, 9.966, 0.803], [5.835, 2.134, 9.238], [9.737, 5.902, 9.056], [3.723, 1.598, 0.868], [8.443, 10.027, 3.417], [2.388, 4.693, 5.063], [7.404, 2.312, 2.526], [5.562, 7.959, 7.813], [2.269, 9.714, 0.117], [3.124, 3.055, 8.867], [8.176, 0.666, 9.431], [4.078, 8.104, 2.225], [2.822, 7.37, 6.965], [1.308, 2.43, 6.68], [1.353, 4.808, 0.211], [8.244, 4.496, 4.32], [7.43, 4.256, 0.095]]}}, "run_times": ["melt and quench on the learned potential PET-MAD-S 1.6 (with VASP's single points, to correct its pressure), 6 runs (99 to 101 atoms): 2,678 to 7,205 s each on 4 vCPUs (AMD EPYC, Intel Xeon).", "r²SCAN+rVV10 relaxation in VASP, 6 runs (99 to 101 atoms): 240 to 494 s each on 16 vCPUs (AMD EPYC, Intel Xeon).", "r²SCAN response to a field in VASP, 4 runs (99 to 101 atoms): 692 to 1,786 s each on 16 vCPUs (AMD EPYC, Intel Xeon).", "r²SCAN+rVV10 force constants in VASP, 4 runs (99 to 101 atoms): 485 to 717 s each on 16 vCPUs (AMD EPYC, Intel Xeon).", "r²SCAN+rVV10 elastic constants in VASP, 6 runs (99 to 101 atoms): 694 to 1,126 s each on 16 vCPUs (AMD EPYC, Intel Xeon).", "HSE06 levels in VASP, 4 runs (99 to 101 atoms): 101 to 154 s each on 16 vCPUs (AMD EPYC, Intel Xeon).", "r²SCAN optical spectrum in VASP, 4 runs (99 to 101 atoms): 536 to 888 s each on 16 vCPUs (AMD EPYC)."]}